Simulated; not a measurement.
{"formula": "Al2V4O9", "space_group": "C2/c", "property": "lattice thermal conductivity", "of": {"temperature_K": 300}, "method": {"name": "harmonic phonons by finite displacements in r²SCAN+U", "program": "Our DFT code for the forces and phonopy 4.13 for the interpolation, with our own scripts for the force constants and sums", "known_error": "In our tests of r²SCAN, 11 of 136 crystals with a measured structure had an imaginary mode, and in 7 crystals whose lowest mode was at 20i to 73i cm⁻¹, VASP's lay within 9 cm⁻¹ of it."}, "notes": ["Wavevectors q are in the reciprocal axes of the conventional cell.", "The remaining notes are on the crystal's structure and ground state.", "In our tests on oxides, the gap in r²SCAN with a U missed measured ones by 0.5 eV on average, and was about as often too wide as too narrow.", "r²SCAN+U can choose the wrong magnetic order, or give one to a crystal that really has none.", "With a U, an order of the d orbitals can distort a crystal far more than it really does."], "caution": "Some of these results are doubtful; see the notes after them.", "values": {"conductivity_W_per_m_K": null}, "structure": {"cell": {"a": 8.612, "b": 4.951, "c": 13.522, "beta": 90.79}, "sites": [["Al", "8f", 0.001, 0.0047, 0.1504], ["V", "8f", 0.1643, 0.5, 0.0169], ["V", "8f", 0.165, 0.4909, 0.8139], ["O", "4e", 0, 0.2917, 0.25], ["O", "8f", 0.0098, 0.3272, 0.914], ["O", "8f", 0.1467, 0.1419, 0.7525], ["O", "8f", 0.1605, 0.1953, 0.4141], ["O", "8f", 0.1735, 0.1471, 0.0859]], "relaxed_in": "r²SCAN+U (U = 1 eV on V)", "starting_structure": "a calculated one from the Alexandria database"}, "ground_state": {"method": "r²SCAN+U", "program": "our DFT code", "energy_above_hull_meV_per_atom": 30, "magnetic_order": "antiferromagnetic", "kind_of_order_is_decided_in_this_method": false}, "notes_on_the_results": {"notes": ["No conductivity was calculated, since the Boltzmann equation needs every phonon to be real.", "There are imaginary modes at 2 of the 6 wavevectors that were calculated. The lowest calculated mode is 184i cm⁻¹ at the zone-boundary point q = (1, 0, 0). It has 73% of its kinetic energy on O and 26% on V. O moves furthest. So the crystal would distort at 0 K, unless zero-point motion prevents it. Heat can make such a structure stable, which harmonic phonons can't show.", "Its d or f orbitals are ordered, and how its modes split depends on which of their states the search found.", "The remaining notes are on the crystal's structure and ground state.", "The crystal's relaxation began in space group P-3c1 with 30 atoms in the primitive cell, and didn't keep that symmetry.", "The magnetic order is undecided, since the states that were compared may fill their orbitals differently.", "In rougher runs, whose k-points may differ, another magnetic order has nearly the lowest one's energy, and a gap in r²SCAN+U that is about 0.5 eV wider.", "Against the structure on which the magnetic orders were first compared, the lowest one's relaxation shifts atoms by up to 0.05 Å."]}, "run_times": {"this_property": ["Our DFT code, r²SCAN+U single point, 206 runs (spin-polarised): from 82 s (60 atoms, 96 k-points) to 11 min (120 atoms, 48 k-points) on 16 vCPUs (AMD EPYC), summing to 23 h.", "Our DFT code, PBEsol+U single point, 4 runs (60 atoms, spin-polarised): from 15 s (24 k-points) to 75 s (96 k-points) on 16 vCPUs (AMD EPYC), summing to 2.5 min.", "Our DFT code, PBEsol+U search for the lowest filling of the orbitals (60 atoms, 6 k-points, spin-polarised, light settings): 1.9 min on 16 vCPUs (AMD EPYC).", "Our DFT code, PBEsol+U relaxation (60 atoms, 36 k-points, spin-polarised, 7 steps): 51 s on 16 vCPUs (AMD EPYC).", "Our DFT code, PBEsol+U single point with band energies, 2 runs (60 atoms, 72 k-points, spin-polarised): 69 s (bands at 26 k-points) and 2.1 min (bands at 82 k-points) on 16 vCPUs (AMD EPYC).", "Our DFT code, PBEsol+U DFPT permittivity and Born charges with their ground state (60 atoms, 40 k-points, 160-point k-mesh for the field's response in a reduced basis, spin-polarised): 15 min on 32 vCPUs (AMD EPYC).", "phonopy, phonon spectrum and thermal properties from given force constants (30 atoms): 22 s on 4 vCPUs (AMD EPYC).", "phonopy, phonon density of states from given force constants (30 atoms): 9 s on 4 vCPUs (AMD EPYC).", "Together these used 374 vCPU-hours."]}}